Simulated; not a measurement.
{"formula": "CsPaSe2Cl", "space_group": "P2_1/m", "property": "refractive index and optical absorption", "method": {"name": "r²SCAN+rVV10 by independent particles, moved to HSE06's gap, without excitons, local fields, phonons or spin–orbit coupling", "program": "dft", "known_error": "We have no test on magnets, and in our tests on 54 other crystals with direct gaps over 1.2 eV, it missed the refractive index measured below the gap by 3% on average."}, "notes": ["Spin–orbit coupling, which is left out, splits a partly filled f shell, and may change the gap and this spectrum markedly.", "The onsets share the error of HSE06's gap. We have no test on such magnets, and in our tests on four magnetic dioxides of actinides HSE06 missed the measured gap by 0.3 eV on average.", "The remaining notes are on the crystal's structure and ground state.", "Few compounds of Pa have been made, so a missing competing phase is likelier than usual.", "A partly filled 5f shell has several states in r²SCAN, and a calculation can end in one that is up to 0.1 eV per atom above the lowest, with another gap and another ranking of the magnetic orders.", "r²SCAN puts the filled 5f levels of protactinium too high and the empty ones too low, so the real gap may be much wider than r²SCAN's.", "With spin–orbit coupling a gap in r²SCAN+rVV10 is usually too narrow, so it needn't be nearer the real one than the gap without.", "r²SCAN+rVV10 can choose the wrong magnetic order, or give one to a crystal that really has none."], "caution": "Some of these results are doubtful; see the notes after them.", "values": {"refractive_index_at_long_wavelengths": 2.02, "electronic_permittivity": 4.1, "refractive_index_at_589_nm": 2.12, "refractive_index_at_589_nm_by_polarisation": {"at 13° from c": 1.98, "at 25° from a": 2.11, "along b": 2.25}, "birefringence_at_long_wavelengths": 0.215, "birefringence_at_589_nm": 0.267, "abbe_number": null, "onset_of_direct_absorption_at_1_per_μm_eV": 2.43, "onset_above_band_gap_eV": 0.07, "onset_of_direct_absorption_at_10_per_μm_eV": 4.51, "direct_absorption_at_589_nm_per_μm": 0, "efficiency_of_an_ideal_solar_cell_0.5_μm_thick_by_direct_absorption_percent": 11.6}, "structure": {"cell": {"a": 9.139, "b": 4.256, "c": 9.489, "beta": 102.68}, "sites": [["Cs", "2e", 0.1799, 0.25, 0.2899], ["Pa", "2e", 0.6794, 0.25, 0.1424], ["Se", "2e", 0.1338, 0.25, 0.8967], ["Se", "2e", 0.5342, 0.25, 0.8349], ["Cl", "2e", 0.7939, 0.25, 0.4251]], "relaxed_in": "r²SCAN+rVV10", "starting_structure": "a calculated one from the Alexandria database"}, "ground_state": {"method": "r²SCAN+rVV10", "program": "dft", "energy_above_hull_meV_per_atom": 45, "magnetic_order": "antiferromagnetic", "kind_of_order_is_decided_in_this_method": false}, "notes_on_the_results": {"notes": ["Every transition is moved up by 1.59 eV, which makes the least direct gap 2.37 eV, as in HSE06. That is also its band gap, to within 0.02 eV.", "The transition across r²SCAN+rVV10's least direct gap is forbidden or nearly so: its Kane energy 2|p|²/m is under 0.01 eV. The first transition at that point whose mean Kane energy is 1 eV or more lies 2.81 eV higher.", "Some polarisation reaches 1 per μm at 2.40 eV, and at 2.75 eV all of them do, a spread of 0.35 eV. The first polarisation lies at 49° from b and the last at 25° from a, 86° apart.", "Up to 9 eV, the mean ε₂, smoothed by 0.1 eV, has peaks of 0.48 at 2.6 eV, 5.1 at 5.3 eV and 5.6 at 8.8 eV.", "The mean index rises by 0.1536 from 656 to 486 nm, for an Abbe number of 7.3, which doesn't count, since the crystal absorbs at or near those wavelengths.", "Sunlight (AM1.5G) offers 8.1 mA/cm² above the band gap of 2.36 eV, of which a film 500 nm thick on a mirror, with no reflection at its front, absorbs 6.1. With only the radiative loss of a perfect absorber with that gap, a film's efficiency would be 11.6%. That is as uncertain as the absorption near the edge.", "The shift exceeds the gap that it corrects, so the strength of the absorption near the edge is uncertain. Where that absorption is strong, the index is uncertain too, even at long wavelengths. In a magnet one shift for all transitions is crude, and those within an ion's own shell, which colour many such crystals, are missing. With Pa, spin–orbit coupling could lower the edge by anything from almost nothing to about 1.2 eV, and no value from this spectrum is corrected for that. If p, d or f levels of Pa form a band edge, spin–orbit coupling mixes them, which can brighten a weak or forbidden transition, though not one that parity forbids, and can shrink the spread between polarisations. r²SCAN+rVV10 misplaces the f levels of Pa, so the transitions from or to them are unreliable.", "The remaining notes are on the crystal's structure and ground state.", "The crystal's relaxation moved far from the starting structure.", "The ground state's moments on protactinium are the spins alone, without the orbital moments that spin–orbit coupling brings. The real moments on protactinium, and their order, may be quite different, or they may vanish.", "The magnetic order is undecided, since the lowest states are too close to rank with confidence.", "The gap depends on the order: in r²SCAN+rVV10 and on the same k-points, another state, with a net moment of 1.0 μB per formula unit, has a gap that is 0.11 eV narrower."]}, "run_times": {"this_property": ["HSE06 single point with band energies, 2 runs (20 atoms, 12 k-points, bands at 7 k-points, spin-polarised): 18 to 24 min each on 32 vCPUs (Intel Xeon).", "PBEsol+U single point, 2 runs (20 atoms, 4 k-points, spin-polarised): 22 s to 9.3 min each on 4 vCPUs.", "PBEsol+U search for the lowest filling of the orbitals (20 atoms, 4 k-points, spin-polarised, light settings): 8.4 min on 4 vCPUs (Intel Xeon).", "r²SCAN+rVV10 single point with independent-particle optics, 2 runs (20 atoms, 60 k-points, spin-polarised): 77 s (1 k-point for the optics, 82 empty bands) and 93 min (170 empty bands, k·p interpolation between the k-points) on 16 vCPUs (AMD EPYC).", "Together these used 49 vCPU-hours."]}}